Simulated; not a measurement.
{"formula": "Ca2Ni3Ga", "space_group": "P6_3/mmc", "property": "plasma frequency and Fermi velocity", "method": {"name": "r²SCAN", "program": "The DFT code and BoltzTraP2 26.3.1", "known_error": "In our tests on 28 metals, its plasma frequencies missed the measured ones by 13% in the median and were mostly too high, most of all in the magnets Fe and FeSn, at 1.7 and 2.6 times the measured."}, "notes": ["BoltzTraP2 interpolated the bands from 105 irreducible k-points. The sums over the Fermi surface are at 300 K, without spin–orbit coupling. The plasma frequency is Drude's, unscreened. All electrons are taken to have one mean free path λ, which isn't calculated. Correlations that make electrons heavier are left out."], "structure": {"cell": {"a": 5.239, "c": 8.11}, "sites": [["Ca", "4f", "1/3", "2/3", 0.0642], ["Ni", "6h", 0.8326, 0.6652, 0.25], ["Ga", "2a", 0, 0, 0]], "relaxed_in": "r²SCAN", "starting_structure": "a calculated one from the Alexandria database"}, "values": {"plasma_frequency_eV": 3.69, "rms_fermi_velocity_1e5_m_per_s": 3.77, "resistivity_times_mean_free_path_1e-16_ohm_m2": 14.9, "lowest_plasma_frequency_eV": 2.62, "highest_plasma_frequency_eV": 5.2, "resistivity_times_mean_free_path_along_best_axis_1e-16_ohm_m2": 8.53, "resistivity_times_mean_free_path_along_worst_axis_1e-16_ohm_m2": 23.8}, "ground_state": {"method": "r²SCAN", "program": "dft", "energy_above_hull_meV_per_atom": 46, "magnetic_order": "none"}, "notes_on_the_results": {"notes": ["The plasma frequency is 2.62 eV in the ab plane and 5.20 along c, with a root mean square of 3.69. On their own k-mesh, these sums have 0.59 states per eV and atom at the Fermi level.", "The resistivity times λ is 23.8 × 10⁻¹⁶ Ω m² in the ab plane and 8.53 along c, with a harmonic mean of 14.9."]}, "run_times": {"this_property": ["r²SCAN single point with band energies (12 atoms, 320 k-points, bands at 48 k-points): 27 s on 4 vCPUs (Intel Xeon).", "r²SCAN single point with band energies, 2 runs (12 atoms, 320 k-points): 20 s (bands at 105 k-points) and 35 s (bands at 320 k-points) on 16 vCPUs (Intel Xeon).", "BoltzTraP2, band interpolation and Boltzmann transport, 2 runs (12 atoms, 8 bands): 3 s (105 irreducible k-points) and 4 s (48 irreducible k-points) on 4 vCPUs (Intel Xeon).", "Together these used 17 vCPU-minutes."]}}